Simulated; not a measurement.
{"formula": "Na2GeO3", "space_group": "Cmc2_1", "property": "piezoelectric response", "method": {"name": "r²SCAN, from the Berry phases and stresses of strained cells, the Born charges and the vibrations at Γ, at 0 K", "program": "dft", "known_error": "In our tests of r²SCAN on three crystals like wurtzite, d₃₃ was 2 to 20% from the measured one, and a soft crystal's coefficients, or those whose electrons' and atoms' parts largely cancel, can be much further off."}, "notes": ["The coefficients are the independent ones of one domain, in Voigt's notation, with x along a and y in the plane of a and b. e is for a held strain, and d for a free crystal. Both change sign in the inverted crystal.", "The remaining notes are on the crystal's structure and ground state.", "The gap in r²SCAN is typically 20 to 30% too narrow, by our tests."], "structure": {"cell": {"a": 10.85, "b": 6.219, "c": 4.888}, "sites": [["Na", "8b", 0.1676, 0.161, 0], ["Ge", "4a", 0, 0.3358, 0.4626], ["O", "4a", 0, 0.3946, 0.0975], ["O", "8b", 0.1367, 0.2039, 0.5235]], "relaxed_in": "r²SCAN", "starting_structure": "a measured one from the Crystallography Open Database"}, "values": {"largest_longitudinal_e_C_per_m2": 0.92, "largest_longitudinal_d_pC_per_N": 14.3, "largest_shear_d_pC_per_N": 16.4, "size_of_hydrostatic_d_pC_per_N": 5.1, "largest_longitudinal_g_mV_m_per_N": 177, "largest_thickness_coupling_k2_percent": 12.9, "largest_shear_thickness_coupling_k2_percent": 12.6, "largest_clamped_film_e31f_C_per_m2": 0.64, "largest_harvesting_figure_GPa": 5.4, "e_C_per_m2": {"e15": 0.11, "e24": 0.12, "e31": 0.19, "e32": 0.24, "e33": -0.92}, "d_pC_per_N": {"d15": 3.1, "d24": 2.5, "d31": 2.8, "d32": 6.4, "d33": -14.3}, "elastic_constants_GPa": {"C11": 118, "C12": 54.8, "C13": 34.3, "C22": 98.3, "C23": 37.4, "C33": 88.0, "C44": 46.7, "C55": 35.5, "C66": 17.6}}, "ground_state": {"method": "r²SCAN", "program": "dft", "energy_above_hull_meV_per_atom": 0, "magnetic_order": "none"}, "notes_on_the_results": {"notes": ["The longitudinal e is largest in size along c, at −0.92 C/m². Of that, +0.24 comes from the electrons with the atoms held, and −1.16 from the atoms' shifts.", "A plate's most nearly longitudinal thickness vibration has a coupling k² of up to 12.9%, with the plate's normal along c. Along it, the static permittivity with the cell held is 7.4, and the stiffness against stretching is 88 GPa. A shear thickness vibration's k² is up to 12.6%, with the normal along (x, y, z) = (0.00, 0.57, 0.82). Its motion is along (x, y, z) = (0.00, 0.78, −0.63), with an e of 0.50 C/m² in size and a stiffness at zero field of 29.4 GPa. The static permittivity along that normal is 6.6.", "In a film that its substrate holds in the plane, the transverse coefficient e₃₁,f, which is the charge on its faces for a stretch in the plane, is up to 0.64 C/m² in size, with the film's normal along c. With that normal, e₃₁,f is +0.64 C/m² for a stretch along (x, y, z) = (0.00, 1.00, 0.00), against +0.55 for one across that. Of the +0.64, −0.26 comes from the electrons with the atoms held, and +0.90 from the atoms' shifts, to which the vibration at 705 cm⁻¹ (94% O, by kinetic energy) gives +0.46. The harvesting figure e₃₁,f²/ε is up to 5.4 GPa, with the normal along c, where the film's relative permittivity is 8.5.", "In size, the largest longitudinal d is 14.3 pC/N, along c. The largest voltage coefficient g of a plate with electrodes on its faces, which is d over the free crystal's permittivity, both along its normal, is 177 mV m/N, along c. The largest shear coefficient of any cut is 16.4 pC/N in size, with the field along (x, y, z) = (0.00, 0.56, 0.83), and the shear in a plane that contains the field. The hydrostatic coefficient, which is the polarisation that an equal pressure on all sides gives, is 5.1 pC/N in size. For a field along the polar axis, in whichever sense gives the larger result, the least of the three principal strain coefficients is −6.4 pC/N."]}, "run_times": {"this_property": ["r²SCAN DFPT Γ-point phonons, permittivity and Born charges with their ground state (12 atoms, 75 k-points, further k-points of its own for the field's response): 25 s on 16 vCPUs (AMD EPYC).", "r²SCAN single point with Berry-phase polarisation, 7 runs (12 atoms, 80 k-points): 10 to 13 s each on 4 vCPUs (AMD EPYC), summing to 81 s.", "Together these used 12 vCPU-minutes."]}}